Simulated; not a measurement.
{"formula": "Sc5Co2In2Ga", "space_group": "P4/mbm", "property": "relaxed structure and formation energy", "method": {"name": "r²SCAN", "program": "dft", "known_error": "On magnetic metals in our tests, it missed measured formation enthalpies by 0.08 eV per atom and volumes by 2% on average. Its competing phases and elements may have used any of our builds. Put on one zero, their energies agreed within 0.13 meV per atom in nine of ten, but about one magnetic run in fifty ended in another state."}, "notes": ["A learned potential took the relaxation's first steps, and DFT finished it. No distortion of lower symmetry was looked for, except any that an order of spins or orbitals brings, so the crystal may be unstable against one.", "The hull is built from a list of measured and predicted phases of these elements, in the same method. Most of those were relaxed by a learned potential and then loosely by DFT, which in a few left the potential's cell as it was.", "In our tests the cohesive energies of 22 transition metals missed by 0.4 eV per atom on average, and a compound carries its elements' errors in proportion.", "The states at the Fermi level are averaged over about 0.1 eV.", "A label such as Sc1 counts that element's sites, in the structure's order.", "Our list of phases has no other structure of this formula, so none was compared.", "r²SCAN puts the magnetic metals Cr, Fe and Co too low in energy beside many of their compounds, so one that has been made can seem unstable, most of all where that element is among its competing phases. In our tests, the formation energies of CoSb, Co₂P, Zr₂Co, HfCo₂, FeGe, FeSi and Cr₃Si lay about 0.1 to 0.2 eV per atom above measured ones, but those of Pt's alloys with Cr or Fe (CrPt₃, FePt, FePt₃ and Fe₃Pt) lay about as far below.", "r²SCAN can give a metal moments that are too large, or that the real one lacks, and can choose the wrong order."], "caution": "Some of these results are doubtful; see the notes after them.", "structure": {"cell": {"a": 10.982, "c": 3.227}, "sites": [["Sc", "2c", 0, 0.5, 0.5], ["Sc", "8j", 0.073, 0.2047, 0.5], ["Co", "4g", 0.3694, 0.8694, 0], ["In", "4g", 0.173, 0.673, 0], ["Ga", "2a", 0, 0, 0]], "relaxed_in": "r²SCAN", "before_relaxation": {"source": "a calculated one from the Alexandria database", "space_group": "P4/mbm", "cell": {"a": 10.929, "c": 3.279}, "sites": [["Sc", "2c", 0, 0.5, 0.5], ["Sc", "8j", 0.0727, 0.2052, 0.5], ["Co", "4g", 0.3694, 0.8694, 0], ["In", "4g", 0.1737, 0.6737, 0], ["Ga", "2a", 0, 0, 0]]}}, "values": {"formation_energy_eV_per_atom": -0.394, "energy_above_hull_meV_per_atom": 119, "cohesive_energy_eV_per_atom": 4.12, "band_gap_eV": 0.0, "states_at_fermi_level_per_eV_per_atom": 0.57, "unenhanced_sommerfeld_coefficient_mJ_per_K2_per_mol_of_atoms": 1.34, "density_g_per_cm3": 5.48, "volume_Å3_per_atom": 19.46, "magnetic_order": "antiferromagnetic", "kind_of_order_is_decided_in_this_method": false, "net_moment_μB_per_formula_unit": 0.0, "dimensions_of_bonding": 3, "is_polar": false, "nearest_neighbours_Å": {"Sc–Co": 2.51, "Sc–Ga": 2.88, "Co–In": 3.05}, "neighbours": {"Sc1": "4 Co at 2.59 Å, 4 In at 3.13 Å and 6 Sc (2 at 3.23 and 4 at 3.34 Å)", "Sc2": "2 Co at 2.51 Å (80° apart), 2 Ga at 2.88 Å, 6 Sc at 3.23 to 3.45 Å and 4 In (2 at 3.24 and 2 at 3.42 Å)", "Co": "6 Sc (4 at 2.51 and 2 at 2.59 Å), 3 In (1 at 3.05 and 2 at 3.37 Å) and 2 Co at 3.23 Å", "In": "3 Co (1 at 3.05 and 2 at 3.37 Å), 10 Sc (2 at 3.13, 4 at 3.24 and 4 at 3.42 Å) and 2 In at 3.23 Å", "Ga": "8 Sc at 2.88 Å and 2 Ga at 3.23 Å"}, "lowest_mixture_of_other_formulas": [{"formula": "Sc3CoIn2", "space_group": "P4/mmm", "share_of_atoms": 0.6, "formation_energy_eV_per_atom": -0.5, "structure_is_by_analogy": true}, {"formula": "Sc2CoGa", "space_group": "P4/mmm", "share_of_atoms": 0.4, "formation_energy_eV_per_atom": -0.531, "structure_is_from": "Alexandria"}], "energy_above_that_mixture_meV_per_atom": 119}, "notes_on_the_results": {"notes": ["The formation energy is relative to hcp Sc (ferromagnetic in r²SCAN, unlike the real metal; the moments lower that metal by about 40 meV per Sc atom), ferromagnetic fcc Co (lower in r²SCAN than its usual form), tetragonal In and α-Ga.", "The magnetic order is undecided, since the lowest states are too close to rank with confidence."]}, "run_times": {"relaxation_and_ground_state": ["The learned potential PET-OMat, first guess at the structure, which DFT may not use (20 atoms): 10 s on 4 vCPUs (AMD EPYC).", "r²SCAN single point, 2 runs (20 atoms): 25 s (108 k-points, light settings) and 44 s (32 k-points, spin-polarised) on 4 vCPUs (Intel Xeon).", "r²SCAN single point, 9 runs (spin-polarised): from 29 s (20 atoms, 112 k-points, light settings) to 69 s (20 atoms, 108 k-points, light settings) on 16 vCPUs (Intel Xeon), summing to 6.9 min.", "r²SCAN relaxation, 2 runs (20 atoms, spin-polarised): 74 s (108 k-points, 5 steps) and 2.6 min (256 k-points, 4 steps) on 16 vCPUs (Intel Xeon).", "r²SCAN single point, 4 runs (40 atoms, spin-polarised, light settings): from 3.3 min (54 k-points) to 11 min (81 k-points) on 16 vCPUs (Intel Xeon), summing to 28 min.", "r²SCAN single point with band energies (20 atoms, 256 k-points, bands at 134 k-points, spin-polarised): 2.6 min on 16 vCPUs (Intel Xeon).", "Together these used 11 vCPU-hours."]}}